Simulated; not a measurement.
{"formula": "CsBaUO4", "space_group": "I4mm", "property": "relaxed structure and formation energy", "method": {"name": "r²SCAN+U (U = 1 eV on uranium)", "program": "dft", "known_error": "On oxides and halides of Ce and uranium in our tests, it missed measured formation enthalpies by 0.04 eV per atom on average."}, "notes": ["A learned potential took the relaxation's first steps, and DFT finished it. No distortion of lower symmetry was looked for, except any that an order of spins or orbitals brings, so the crystal may be unstable against one.", "The values with spin–orbit coupling rest on a further run, with no atom moved and the spins started along c. All the others leave it out.", "The hull is built from a list of measured and predicted phases of these elements, in the same method. Most of those were relaxed by a learned potential and then loosely by DFT, which in a few left the potential's cell as it was.", "The energies of the metals with a U, and of O₂, F₂ and Cl₂, each have a shift that is fitted to measured formation enthalpies.", "A label such as O1 counts that element's sites, in the structure's order.", "The formation energy is relative to bcc Cs, bcc Ba, uranium's fitted energy and O₂'s fitted energy.", "Our list of phases has no other structure of this formula, so none was compared.", "The moments on uranium are the spins alone, without the orbital moment, which opposes the spin and is usually as large or larger. The real moments on uranium, and their order, may be quite different, or they may vanish.", "Uranium has no stable isotope, so this crystal is radioactive.", "Its gap is called direct or indirect in the zone of the magnetic cell, which is twice as large as the crystal's primitive cell and folds its bands.", "The formation energy isn't corrected for spin–orbit coupling.", "In our tests on UO₂, CeO₂ and CeF₃, the gap in r²SCAN+U was about 1 to 3 eV too narrow (against the measured gaps in Chen and Kaltsoyannis, J. Phys. Chem. C 126, 11426, 2022; Lukens et al., Chemical Science, 2023; and Itoh et al., Journal of Luminescence, 2009).", "With spin–orbit coupling a gap in r²SCAN+U is usually too narrow, so it needn't be nearer the real one than the gap without.", "r²SCAN+U can choose the wrong magnetic order, or give one to a crystal that really has none."], "caution": "Some of these results are doubtful; see the notes after them.", "structure": {"cell": {"a": 4.447, "c": 13.861}, "sites": [["Cs", "2a", 0, 0, 0], ["Ba", "2a", 0, 0, 0.2974], ["U", "2a", 0, 0, 0.6507], ["O", "2a", 0, 0, 0.5034], ["O", "2a", 0, 0, 0.798], ["O", "4b", 0, 0.5, 0.1667]], "relaxed_in": "r²SCAN+U (U = 1 eV on uranium)", "before_relaxation": {"source": "a calculated one from the Alexandria database", "space_group": "I4mm", "cell": {"a": 4.474, "c": 14.036}, "sites": [["Cs", "2a", 0, 0, 0], ["Ba", "2a", 0, 0, 0.2962], ["U", "2a", 0, 0, 0.6517], ["O", "2a", 0, 0, 0.5061], ["O", "2a", 0, 0, 0.7981], ["O", "4b", 0, 0.5, 0.1668]]}}, "values": {"formation_energy_eV_per_atom": -3.101, "energy_above_hull_meV_per_atom": 33, "band_gap_eV": 2.3, "gap_is_direct": false, "least_direct_gap_eV": 2.33, "density_g_per_cm3": 6.93, "volume_Å3_per_atom": 19.58, "magnetic_order": "antiferromagnetic", "kind_of_order_is_decided_in_this_method": true, "net_moment_μB_per_formula_unit": 0.0, "band_gap_with_spin_orbit_eV": 1.93, "dimensions_of_bonding": 3, "is_polar": true, "nearest_neighbours_Å": {"U–O": 2.04, "Cs–O": 2.8, "Ba–O": 2.86}, "neighbours": {"Cs": "9 O (1 at 2.80, 4 at 3.15 and 4 at 3.21 Å)", "Ba": "9 O (1 at 2.86, 4 at 2.87 and 4 at 3.14 Å)", "U": "6 O (2 at 2.04 and 4 at 2.23 Å) [UO₆ octahedron, angles 84 to 96°]", "O1": "1 U at 2.04 Å, 1 Ba at 2.86 Å and 4 Cs at 3.15 Å", "O2": "1 U at 2.04 Å, 1 Cs at 2.80 Å and 4 Ba at 3.14 Å", "O3": "2 U at 2.23 Å (169° apart), 2 Ba at 2.87 Å and 2 Cs at 3.21 Å"}, "shortest_distances_of_other_pairs_Å": {"Ba–U": 3.75, "Cs–U": 3.77}, "lowest_mixture_of_other_formulas": [{"formula": "Cs2BaU2O7", "space_group": "I4/mmm", "share_of_atoms": 0.571, "formation_energy_eV_per_atom": -3.164, "structure_is_from": "Alexandria"}, {"formula": "CsBa2UO5", "space_group": "Immm", "share_of_atoms": 0.429, "formation_energy_eV_per_atom": -3.094, "structure_is_from": "Alexandria"}], "energy_above_that_mixture_meV_per_atom": 33}, "notes_on_the_results": {"notes": ["Through its 9 O, Ba shares faces with 4 Ba and 4 U, and corners with 4 Ba and 1 U. Through its 6 O, U shares faces with 4 Ba, and corners with 1 Ba and 4 U (U–O–U 169°). That count leaves out Cs.", "Occupations of the f shells' natural orbitals, out of 1 for each spin, with U = 1 eV on uranium: U, majority 1.00, 0.34, 0.18 × 2, 0.09 × 2, 0.06 and minority 0.26, 0.15 × 2, 0.08 × 2, 0.06, 0.00. These 5f orbitals are found without spin–orbit coupling, which would mix them, so the real states are combinations of them.", "The electrons with a U may settle in several states, and this is the lowest that a search found in this cell."]}, "run_times": {"relaxation_and_ground_state": ["The learned potential PET-OMat, first guess at the structure, which DFT may not use (7 atoms): 9 s on 4 vCPUs (AMD EPYC).", "r²SCAN+U single point, 12 runs: from 10 s (7 atoms, 75 k-points, light settings) to 86 s (7 atoms, 288 k-points, spin-polarised) on 4 vCPUs (Intel Xeon), summing to 7.2 min.", "r²SCAN+U single point (14 atoms, 144 k-points, spin-polarised): 50 s on 16 vCPUs (Intel Xeon).", "r²SCAN+U search for the lowest filling of the orbitals, 2 runs (spin-polarised, light settings): 20 s (7 atoms, 32 k-points) and 44 s (14 atoms, 3×3×3 k-mesh) on 4 vCPUs (Intel Xeon).", "r²SCAN+U relaxation (7 atoms, 75 k-points, spin-polarised, 7 steps): 1.9 min on 4 vCPUs (Intel Xeon).", "r²SCAN+U single point with band energies, 2 runs (14 atoms, 144 k-points, spin-polarised): 38 s (bands at 23 k-points) and 84 s (bands at 63 k-points) on 16 vCPUs (Intel Xeon).", "r²SCAN+U single point with band energies (14 atoms, 36 k-points, bands at 11 k-points, spin-polarised): 72 s on 4 vCPUs (Intel Xeon).", "r²SCAN+U+SOC single point with band energies, 2 runs (14 atoms, 36 k-points): 1.7 min (bands at 11 k-points) and 7.9 min (with a search for the band edges over many further k-points) on 16 vCPUs (Intel Xeon).", "Together these used 4.1 vCPU-hours."]}}